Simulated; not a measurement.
{"formula": "RaUS3", "space_group": "Pnma", "property": "relaxed structure and formation energy", "method": {"name": "r²SCAN+rVV10", "program": "dft", "known_error": "On compounds of Pa to Cm in our tests, with or without rVV10, it missed over 50 measured formation enthalpies by 0.07 to 0.08 eV per atom and 147 volumes by 2.2% on average."}, "notes": ["DFT took every step of the relaxation. No distortion of lower symmetry was looked for, except any that an order of spins or orbitals brings, so the crystal may be unstable against one.", "The values with spin–orbit coupling rest on a further run, with no atom moved and the spins started along c. All the others leave it out. With Pa to Cm we haven't tested the coupling's effect on the formation energy against measurement, and it can differ much between functionals and between programs.", "The hull is built from a list of measured and predicted phases of these elements, in the same method. Most of those were relaxed by a learned potential and then loosely by DFT, which in a few left the potential's cell as it was.", "In our tests the cohesive energies of Th to Cm missed by up to 1 eV per atom.", "A label such as S1 counts that element's sites, in the structure's order.", "The formation energy is relative to bcc Ra, α-U and orthorhombic S₈.", "Our list of phases has no other structure of this formula, so none was compared.", "Nearly all the compounds of Ra from which the hull is built are copies of like elements' compounds, so a missing competing phase is likelier than usual.", "A partly filled 5f shell has several states in r²SCAN, and a calculation can end in one that is up to 0.1 eV per atom above the lowest, with another gap and another ranking of the magnetic orders.", "The moments on uranium are the spins alone, without the orbital moment, which opposes the spin and is usually as large or larger. The real moments on uranium, and their order, may be quite different, or they may vanish.", "Radium and uranium have no stable isotopes, so this crystal is radioactive.", "With spin–orbit coupling a gap in r²SCAN+rVV10 is usually too narrow, so it needn't be nearer the real one than the gap without.", "r²SCAN+rVV10 can choose the wrong magnetic order, or give one to a crystal that really has none."], "structure": {"cell": {"a": 7.517, "b": 10.49, "c": 7.338}, "sites": [["Ra", "4c", 0.0482, 0.25, 0.4885], ["U", "4a", 0, 0, 0], ["S", "4c", 0.4881, 0.25, 0.5723], ["S", "8d", 0.2059, 0.5374, 0.7106]], "relaxed_in": "r²SCAN+rVV10", "before_relaxation": {"source": "a guess, made by putting other elements into another crystal's structure, with its cell estimated from like compounds, by learned potentials and a fit to DFT's volumes", "space_group": "Pnma", "cell": {"a": 7.413, "b": 10.466, "c": 7.427}, "sites": [["Ra", "4c", 0.062, 0.25, 0.4825], ["U", "4a", 0, 0, 0], ["S", "4c", 0.4773, 0.25, 0.5893], ["S", "8d", 0.2042, 0.5463, 0.7039]]}}, "values": {"formation_energy_eV_per_atom": -2.079, "energy_above_hull_meV_per_atom": 0, "cohesive_energy_eV_per_atom": 5.46, "band_gap_eV": 0.44, "gap_is_direct": true, "least_direct_gap_eV": 0.44, "density_g_per_cm3": 6.43, "volume_Å3_per_atom": 28.93, "magnetic_order": "ferromagnetic", "kind_of_order_is_decided_in_this_method": null, "net_moment_μB_per_formula_unit": 2.0, "formation_energy_with_spin_orbit_eV_per_atom": -2.082, "band_gap_with_spin_orbit_eV": 0.31, "dimensions_of_bonding": 3, "is_polar": false, "nearest_neighbours_Å": {"U–S": 2.66, "Ra–S": 3.25}, "neighbours": {"Ra": "8 S at 3.25 to 3.63 Å [2 more S at 4.14 to 4.26 Å]", "U": "6 S (2 at 2.66, 2 at 2.68 and 2 at 2.73 Å) [US₆ octahedron]", "S1": "2 U at 2.68 Å (157° apart) and 2 Ra at 3.25 and 3.36 Å", "S2": "2 U at 2.66 and 2.73 Å (155° apart) and 3 Ra (1 at 3.28, 1 at 3.54 and 1 at 3.63 Å)"}, "lowest_mixture_of_other_formulas": [{"formula": "RaU2S5", "space_group": "P2_1/c", "share_of_atoms": 0.686, "formation_energy_eV_per_atom": -1.996, "structure_is_by_analogy": true}, {"formula": "Ra4US6", "space_group": "R-3c", "share_of_atoms": 0.314, "formation_energy_eV_per_atom": -2.215, "structure_is_by_analogy": true}], "energy_above_that_mixture_meV_per_atom": -15}, "notes_on_the_results": {"notes": ["Through its 8 S, Ra shares faces with 2 U, edges with 4 Ra and 4 U, and corners with 6 Ra and 2 U. Through its 6 S, U shares faces with 2 Ra, edges with 4 Ra, and corners with 2 Ra and 6 U (U–S–U 155 to 157°).", "The relaxed crystal is itself among the listed phases, one built by analogy with a form of BaUS₃.", "The band gap is direct, at Γ. Both edges of the gap belong to the majority spin. r²SCAN puts the filled 5f levels of uranium too high and the empty ones too low, so the real gap may be much wider than r²SCAN's.", "Spin–orbit coupling changes the gap by at most a third, and on average narrows the direct gaps by under a third of the least one, so the bands are taken not to be inverted by it.", "A run with spin–orbit coupling can settle in several states, so it was started both afresh and from the saved density of a run without the coupling. The two ended 1 meV per uranium atom apart, which is too close to rank. The values with the coupling are those of the start from the density, and the fresh start had a gap of 0.15 eV. These starts can't rule out a still lower state. Each run that read the density was on the DFT code, and its time includes a repeat of the run that saved it.", "The runs that ranked the magnetic orders may have filled the f orbitals differently. Another order may be as low or lower, so the one that is given isn't established."]}, "run_times": {"relaxation_and_ground_state": ["r²SCAN+rVV10 single point, 24 runs (spin-polarised): from 35 s (20 atoms, 36 k-points, light settings) to 22 min (40 atoms, 32 k-points) on 16 vCPUs, summing to 3.4 h.", "r²SCAN+rVV10 single point (20 atoms, 36 k-points, light settings): 8.6 min on 4 vCPUs (Intel Xeon).", "r²SCAN+rVV10 single point, 5 runs (40 atoms, spin-polarised): from 23 min to 45 min (both of those: 32 k-points) on 32 vCPUs (Intel Xeon), summing to 2.7 h.", "r²SCAN+rVV10 relaxation, 4 runs (spin-polarised): from 5.3 min (20 atoms, 36 k-points, 7 steps) to 25 min (20 atoms, 36 k-points, 5 steps) on 16 vCPUs, summing to 55 min.", "r²SCAN+rVV10 relaxation, 4 runs (spin-polarised): from 15 min (20 atoms, 72 k-points, 5 steps) to 53 min (40 atoms, 16 k-points, 4 steps) on 32 vCPUs (Intel Xeon), summing to 2.5 h.", "r²SCAN+rVV10 relaxation, with its SCF unconverged, 3 runs (spin-polarised): from 2.8 min (20 atoms, 36 k-points) to 13 min (40 atoms, 16 k-points) on 16 vCPUs (Intel Xeon), summing to 20 min.", "r²SCAN+rVV10 single point, with its SCF unconverged (40 atoms, 32 k-points, spin-polarised): 22 min on 16 vCPUs (Intel Xeon).", "r²SCAN+rVV10 single point with band energies, 3 runs (20 atoms, spin-polarised): from 7.6 min (24 k-points, bands at 18 k-points) to 16 min (72 k-points, bands at 73 k-points) on 16 vCPUs (Intel Xeon), summing to 37 min.", "r²SCAN+rVV10+SOC single point with band energies, 4 runs (20 atoms, 24 k-points): from 21 min (bands at 18 k-points) to 56 min (with a search for the band edges over many further k-points) on 16 vCPUs, summing to 2.5 h.", "Together these used 297 vCPU-hours."]}}